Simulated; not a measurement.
{"formula": "K2SiH2F4", "space_group": "C2/m", "property": "refractive index and optical absorption", "method": {"name": "r²SCAN by independent particles, moved to HSE06's gap, without excitons, local fields, phonons or spin–orbit coupling", "program": "dft", "known_error": "In our tests on 54 crystals with direct gaps over 1.2 eV, it missed the refractive index measured below the gap by 3% on average, while Abbe numbers were about a quarter too high, and absorption near the edge was often only half the measured."}, "notes": ["The onsets rest on HSE06's gap, which is too narrow in such halides, and leave out excitons, which lower a real edge and so take back part of that error. In our tests on five, that gap lay from 1.5 eV under the measured edge of absorption to 0.3 above it.", "Coordinates of k are in the reciprocal axes of the conventional cell.", "The remaining notes are on the crystal's structure and ground state.", "The gap in r²SCAN is typically 20 to 30% too narrow, by our tests."], "structure": {"cell": {"a": 9.462, "b": 5.528, "c": 4.517, "beta": 92.8}, "sites": [["K", "4i", 0.3432, 0, 0.2884], ["Si", "2a", 0, 0, 0], ["H", "4i", 0.1202, 0, 0.7906], ["F", "8j", 0.0878, 0.2263, 0.2097]], "relaxed_in": "r²SCAN", "starting_structure": "a calculated one from the Alexandria database"}, "values": {"refractive_index_at_long_wavelengths": 1.46, "electronic_permittivity": 2.12, "refractive_index_at_589_nm": 1.47, "refractive_index_at_589_nm_by_polarisation": {"at 19° from c": 1.46, "along b": 1.46, "at 16° from a": 1.48}, "birefringence_at_long_wavelengths": 0.02, "birefringence_at_589_nm": 0.022, "abbe_number": 84, "onset_of_direct_absorption_at_1_per_μm_eV": 8.19, "onset_above_band_gap_eV": 0.0, "onset_of_direct_absorption_at_10_per_μm_eV": 8.48, "direct_absorption_at_589_nm_per_μm": 0, "efficiency_of_an_ideal_solar_cell_0.5_μm_thick_by_direct_absorption_percent": 0.0}, "ground_state": {"method": "r²SCAN", "program": "dft", "energy_above_hull_meV_per_atom": 0, "magnetic_order": "none"}, "notes_on_the_results": {"notes": ["Every transition is moved up by 0.98 eV, which makes the least direct gap 8.19 eV, as in HSE06. That is also its band gap.", "The transition across r²SCAN's least direct gap, at the zone-boundary point k = (1, 0, −0.5), is allowed: its Kane energy 2|p|²/m is 2.08 eV, as a mean over polarisations.", "Some polarisation reaches 1 per μm at 8.19 eV, and at 8.76 eV all of them do, a spread of 0.57 eV. The first polarisation lies at 32° from a and the last along b, 90° apart.", "Up to 15 eV, the mean ε₂, smoothed by 0.1 eV, has peaks of 1.6 at 10.0 eV, 1.7 at 11.0 eV, 1.5 at 12.6 eV and 2.2 at 13.8 eV."]}, "run_times": {"this_property": ["HSE06 single point with band energies (9 atoms, 50 k-points, bands at 4 k-points): 8 s on 16 vCPUs (Intel Xeon).", "r²SCAN single point with independent-particle optics (9 atoms, 126 k-points, 56 bands, k·p interpolation between the k-points): 28 s on 4 vCPUs (Intel Xeon).", "r²SCAN single point with independent-particle optics (9 atoms, 126 k-points, 1 k-point for the optics, 21 empty bands): 11 s on 4 vCPUs (Intel Xeon).", "Together these used 4.7 vCPU-minutes."]}}